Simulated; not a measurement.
{"formula": "MnCuAs", "space_group": "Pnma", "property": "altermagnetism and spin splitting", "method": {"name": "r²SCAN", "program": "dft", "known_error": "Its classing of a given order agreed with a second analysis for all 137 antiferromagnets in our tests, so it is as sure as the calculated order and structure."}, "notes": ["The remaining notes are on the crystal's structure and ground state.", "r²SCAN can choose the wrong magnetic order, or give one to a crystal that really has none."], "caution": "The crystal's structure or ground state is in some doubt; see the notes after the results.", "structure": {"cell": {"a": 6.554, "b": 3.845, "c": 7.22}, "sites": [["Mn", "4c", 0.0388, 0.25, 0.1768], ["Cu", "4c", 0.1182, 0.25, 0.5567], ["As", "4c", 0.2425, 0.25, 0.875]], "relaxed_in": "r²SCAN", "starting_structure": "a calculated one from the Materials Project"}, "values": {"is_altermagnet": false, "largest_spin_moment_within_a_sphere_μB": 4.03, "best_other_order_less_best_altermagnet_meV_per_magnetic_atom": -45}, "measured": ["Measured: ordered moment 4.3 μB (for Mn, give or take 0.2, at 6 K, by neutron diffraction, on a single crystal of Cu₀.₉₈Mn₀.₉₆As)."], "ground_state": {"method": "r²SCAN", "program": "dft", "energy_above_hull_meV_per_atom": 49, "magnetic_order": "antiferromagnetic"}, "notes_on_the_results": {"notes": ["In the calculated order, spins are opposed in all of the Mn–Mn pairs at 3.24 Å and in all at 3.44 Å. The real crystal's pattern can be another.", "It isn't an altermagnet, since an inversion takes one spin's atoms to the other's, which makes the two spins' bands the same at every k-point. Of the orders that were searched, the best altermagnet lies 45 meV per Mn higher. That compares the best order of each sort on the structure and k-points of the search's rougher runs, and so leaves out what each gains by relaxing.", "The remaining notes are on the crystal's structure and ground state.", "Calculated moments can open a gap as narrow as this crystal's in one that is really a metal, as r²SCAN's do in TaSe₂, though a real gap may also be wider."]}}